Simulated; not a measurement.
{"formula": "Ga4Sb3As", "space_group": "P-43m", "property": "second-order optical susceptibility", "method": {"name": "r²SCAN perturbation theory to third order, for the electrons at low frequency with the ions held, on the structure from r²SCAN+rVV10", "program": "The DFT code, with our own scripts for the figures over directions", "known_error": "The error of these figures isn't known, since our tests against measurement counted no such run."}, "notes": ["The response has local fields but no excitons, and keeps r²SCAN's own gap, which is about 0.1 eV on its k-mesh, though a mesh can miss the band edges.", "A direction in square brackets is a lattice vector's.", "The remaining notes are on the crystal's structure and ground state.", "With spin–orbit coupling a gap in r²SCAN+rVV10 is usually too narrow, so it needn't be nearer the real one than the gap without."], "caution": "Some of these results are doubtful; see the notes after them.", "structure": {"cell": {"a": 5.993}, "sites": [["Ga", "4e", 0.241, 0.241, 0.241], ["Sb", "3c", 0, 0.5, 0.5], ["As", "1a", 0, 0, 0]], "relaxed_in": "r²SCAN+rVV10", "starting_structure": "an ordered model of a disordered alloy, made by putting other elements into a structure from the Materials Project or the Crystallography Open Database and relaxing it with the learned potential PET-OMat"}, "values": {"powder_d_pm_per_V": null, "largest_d_with_pump_and_harmonic_polarised_alike_pm_per_V": null}, "ground_state": {"method": "r²SCAN+rVV10", "program": "dft", "energy_above_hull_meV_per_atom": 24, "magnetic_order": "none"}, "notes_on_the_results": {"notes": ["This run failed a check, so its figures are only in these notes, as calculated, and aren't given as values. In r²SCAN+rVV10 the gap is only 0.12 eV, which is too small for us to rely on a response of third order. In r²SCAN+rVV10 the least direct gap is only 0.36 eV, which is too small for us to rely on a response of third order.", "d = χ⁽²⁾/2 in pm/V, with x, y and z along a, b and c: d₁₄ = −365, and symmetry gives the rest.", "Kurtz and Perry's root mean square over orientations, as for a powder, is 308 pm/V. With the pump and its harmonic polarised alike, d reaches 421 pm/V, along [111].", "The electrons' refractive index at low frequency is 3.870. Miller's ratio, the powder's d over the cube of the mean susceptibility of 14.0, is 0.113 pm/V. The run bounds its own numerical error at 2.19 pm/V in an entry of d.", "Spin–orbit coupling, which this response leaves out, closes the crystal's calculated gap, and if it closes the real one these values don't hold.", "The remaining notes are on the crystal's structure and ground state.", "In r²SCAN+rVV10, a gap as narrow as this crystal's is often half the real one, or less."]}, "run_times": {"this_property": ["r²SCAN DFPT Raman tensors and χ⁽²⁾ with their ground state (8 atoms, 4×4×4 k-mesh, 9×9×9 k-mesh for the density and further k-points of its own for the field's response): 4.1 min on 16 vCPUs (Intel Xeon)."]}}